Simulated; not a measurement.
{"formula": "NpNbO4", "space_group": "C2/c", "property": "refractive index and optical absorption", "method": {"name": "r²SCAN by independent particles, moved to HSE06's gap, without excitons, local fields, phonons or spin–orbit coupling", "program": "dft", "known_error": "We have no test on magnets, and in our tests on 54 other crystals with direct gaps over 1.2 eV, it missed the refractive index measured below the gap by 3% on average."}, "notes": ["Spin–orbit coupling, which is left out, splits a partly filled f shell, and may change the gap and this spectrum markedly.", "The onsets share the error of HSE06's gap. We have no test on such magnets, and in our tests on four magnetic dioxides of actinides HSE06 missed the measured gap by 0.3 eV on average.", "The remaining notes are on the crystal's structure and ground state.", "A partly filled 5f shell has several states in r²SCAN, and a calculation can end in one that is up to 0.1 eV per atom above the lowest, with another gap and another ranking of the magnetic orders.", "The ground state's moments on neptunium are the spins alone, without the orbital moments that spin–orbit coupling brings. The real moments on neptunium, and their order, may be quite different, or they may vanish.", "r²SCAN puts the filled 5f levels of neptunium too high and the empty ones too low, so the real gap may be much wider than r²SCAN's, as it was by 1.5 to 2 eV in our tests of three dioxides.", "With spin–orbit coupling a gap in r²SCAN is usually too narrow, so it needn't be nearer the real one than the gap without.", "r²SCAN can choose the wrong magnetic order, or give one to a crystal that really has none."], "caution": "Some of these results are doubtful; see the notes after them.", "structure": {"cell": {"a": 7.194, "b": 11.318, "c": 5.152, "beta": 130.41}, "sites": [["Np", "4e", 0, 0.1324, 0.25], ["Nb", "4e", 0, 0.6007, 0.25], ["O", "8f", 0.1503, 0.2928, 0.6593], ["O", "8f", 0.237, 0.468, 0.1983]], "relaxed_in": "r²SCAN", "starting_structure": "a calculated one, made by putting other elements into a structure from the Materials Project or the Crystallography Open Database and relaxing it with the learned potential PET-OMat"}, "values": {"refractive_index_at_long_wavelengths": 2.5, "electronic_permittivity": 6.26, "refractive_index_at_589_nm": 2.7, "refractive_index_at_589_nm_by_polarisation": {"at 17° from c": 2.36, "along b": 2.75, "at 57° from a": 3.1}, "birefringence_at_long_wavelengths": 0.256, "birefringence_at_589_nm": 0.735, "abbe_number": null, "onset_of_direct_absorption_at_1_per_μm_eV": 1.76, "onset_above_band_gap_eV": 0.02, "onset_of_direct_absorption_at_10_per_μm_eV": 1.84, "direct_absorption_at_589_nm_per_μm": 23, "efficiency_of_an_ideal_solar_cell_0.5_μm_thick_by_direct_absorption_percent": 27.4}, "ground_state": {"method": "r²SCAN", "program": "dft", "energy_above_hull_meV_per_atom": 0, "magnetic_order": "antiferromagnetic"}, "notes_on_the_results": {"notes": ["Every transition is moved up by 0.95 eV, which makes the least direct gap 1.76 eV, as in HSE06. The band gap in HSE06 is 1.74 eV, and without phonons nothing is absorbed between the two.", "The transition across r²SCAN's least direct gap is weak: its Kane energy 2|p|²/m is 0.09 eV, as a mean over polarisations. No transition at that point up to 3.0 eV higher has a mean Kane energy of 1 eV. But absorption is strong just above that gap, so the transition across the least direct gap doesn't describe the edge.", "The polarisations' onsets lie close together: their spread, from where one reaches 1 per μm to where all do, is 0.05 eV.", "Up to 9 eV, the mean ε₂, smoothed by 0.1 eV, has peaks of 6.4 at 2.0 eV and 5.4 at 6.4 eV.", "Light of 589 nm lies above the direct gap, so the index there is the real part of a complex one, which we haven't tested and which can change fast with the wavelength. The mean index doesn't rise from 656 nm to 486, where it is 3.63 and 2.05, so it has no Abbe number.", "Sunlight (AM1.5G) offers 21.4 mA/cm² above the band gap of 1.74 eV, of which a film 500 nm thick on a mirror, with no reflection at its front, absorbs 20.7. With only the radiative loss of a perfect absorber with that gap, a film's efficiency would be 27.4%. That is as uncertain as the absorption near the edge.", "The shift exceeds the gap that it corrects, so the strength of the absorption near the edge is uncertain. Where that absorption is strong, the index is uncertain too, even at long wavelengths. In a magnet one shift for all transitions is crude, and those within an ion's own shell, which colour many such crystals, are missing. With Np, spin–orbit coupling could lower the edge by anything from almost nothing to about 1.2 eV, and no value from this spectrum is corrected for that. If p, d or f levels of Np form a band edge, spin–orbit coupling mixes them, which can brighten a weak or forbidden transition, though not one that parity forbids. r²SCAN misplaces the f levels of Np, so the transitions from or to them are unreliable."]}, "run_times": {"this_property": ["HSE06 single point with band energies, 2 runs (24 atoms, 24 k-points, bands at 8 k-points, spin-polarised): 11 to 12 min each on 16 vCPUs.", "PBEsol+U single point, 2 runs (24 atoms, 8 k-points, spin-polarised): 16 s to 3.1 min each on 4 vCPUs (Intel Xeon 6975P-C).", "PBEsol+U search for the lowest filling of the orbitals (24 atoms, 8 k-points, spin-polarised, light settings): 2.7 min on 4 vCPUs (Intel Xeon Platinum 8488C).", "r²SCAN single point with independent-particle optics, 2 runs (24 atoms, 128 k-points, spin-polarised): 3.4 min (1 k-point for the optics, 99 empty bands) and 80 min (138 empty bands, k·p interpolation between the k-points) on 16 vCPUs.", "Together these used 29 vCPU-hours."]}}